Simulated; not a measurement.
{"formula": "Be(NO3)2·4H2O", "space_group": "I-42d", "property": "electric field gradients and quadrupole couplings", "method": {"name": "r²SCAN+rVV10", "program": "dft", "known_error": "In our tests on 74 crystals, 83 quadrupole couplings of various elements lay typically 10% from the measured ones, and within 25% four times in five, though small ones can be far off."}, "notes": ["The gradients are for atoms at rest. Vzz is the tensor's principal value of largest size. A coupling is the size of eQVzz/h, for the isotope's tabulated quadrupole moment Q (Stone, IAEA, INDC(NDS)-0833, 2021). A site's number counts its element's sites in the structure's order.", "Our tests had no ²H, and no ¹⁴N in a molecule. Where water or a CH₃, NH₃ or NH₄ group turns, a measured coupling is an average, and can be far smaller.", "The remaining notes are on the crystal's structure and ground state.", "In a crystal of molecules, the gap in r²SCAN+rVV10 was typically 35 to 45% narrower than by G₀W₀ in our tests."], "caution": "Some of these results are doubtful; see the notes after them.", "values": {"sites": {"N": {"Vzz_1e21_V_per_m2": 0.36, "asymmetry": 0.92, "Vzz_axis": "at right angles to c (towards a neighbouring O)", "isotope": "14N", "quadrupole_coupling_size_MHz": 0.176, "highest_NQR_line_MHz": 0.173}, "H1": {"Vzz_1e21_V_per_m2": 3.29, "asymmetry": 0.14, "isotope": "2H", "quadrupole_coupling_size_MHz": 0.227, "highest_NQR_line_MHz": 0.178}, "H2": {"Vzz_1e21_V_per_m2": 3.12, "asymmetry": 0.16, "isotope": "2H", "quadrupole_coupling_size_MHz": 0.215, "highest_NQR_line_MHz": 0.17}, "Be": {"Vzz_1e21_V_per_m2": 0.0}, "O1": {"Vzz_1e21_V_per_m2": 21.8, "asymmetry": 0.57, "isotope": "17O", "quadrupole_coupling_size_MHz": 13.5, "highest_NQR_line_MHz": 3.83}, "O2": {"Vzz_1e21_V_per_m2": -14.3, "asymmetry": 0.58, "isotope": "17O", "quadrupole_coupling_size_MHz": 8.88, "highest_NQR_line_MHz": 2.52}, "O3": {"Vzz_1e21_V_per_m2": 21.2, "asymmetry": 0.85, "isotope": "17O", "quadrupole_coupling_size_MHz": 13.1, "highest_NQR_line_MHz": 3.56}}}, "structure": {"cell": {"a": 11.51, "c": 6.045}, "sites": [["N", "8d", 0.3063, 0.25, 0.125], ["H", "16e", 0.0166, 0.1401, 0.7343], ["H", "16e", 0.1127, 0.6449, 0.406], ["Be", "4a", 0, 0, 0], ["O", "8d", 0.196, 0.25, 0.125], ["O", "16e", 0.0336, 0.6124, 0.3954], ["O", "16e", 0.1414, 0.1578, 0.5848]], "relaxed_in": "r²SCAN+rVV10", "starting_structure": "a calculated one from the Materials Project"}, "ground_state": {"method": "r²SCAN+rVV10", "program": "dft", "energy_above_hull_meV_per_atom": 0, "magnetic_order": "none"}, "notes_on_the_results": {"notes": ["By Löwdin's projections, N's p orbital along the axis of Vzz holds 0.99 electrons, and the two across it 1.07 each on average. These counts move charge from anions to cations, so they compare only between sites with like neighbours, and to about 0.03 electron. In our tests an imbalance of under 0.2 electron followed the gradient poorly.", "At Be, Vzz is under 0.005 in size, and is counted as zero.", "Where the asymmetry is near 1, Vzz's sign and axis say little."]}, "run_times": {"this_property": ["r²SCAN+rVV10 single point with electric field gradients (42 atoms, 96 k-points): 14 s on 16 vCPUs (AMD EPYC).", "r²SCAN+rVV10 single point (42 atoms, 96 k-points): 22 s on 16 vCPUs (AMD EPYC).", "Together these used 9.6 vCPU-minutes."]}}